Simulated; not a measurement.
{"formula": "NH4OCN", "space_group": "P4/nmm", "property": "Bader charges", "method": {"name": "r²SCAN+rVV10, with Bader's analysis of the density", "program": "our DFT code", "known_error": "In our tests on over 100 crystals, our DFT code's and VASP's mean charges of an element differed by 0.01 e in the median, and by about 0.3 e at most, in perchlorates, where our DFT code's match a calculation with all the electrons."}, "notes": ["Sites are numbered by element in the order of the structure's list, and are given only where an element's atoms differ by 0.05 e or more.", "A Bader charge is not an oxidation state: in a salt it's usually smaller, and in an alloy it also counts how the atoms share the space.", "Our own script averages the atoms' charges, and gives any maximum of the density on a bond between two like atoms of a non-metal or metalloid to those atoms.", "The remaining notes are on the crystal's structure and ground state.", "In a crystal of molecules, the gap in r²SCAN+rVV10 was typically 35 to 45% narrower than by G₀W₀ in our tests."], "values": {"mean_charges_e": {"C": 2.0, "H": 0.5, "O": -1.28, "N": -1.36}, "charges_of_unlike_sites_e": {"N1": -1.18, "N2": -1.53}, "mean_basin_volumes_Å3": {"C": 6.8, "H": 2.5, "O": 17.8, "N": 16.4}}, "structure": {"origin_choice": 2, "cell": {"a": 4.982, "c": 5.537}, "sites": [["C", "2c", 0.25, 0.25, 0.5014], ["H", "8i", 0.25, 0.5808, 0.1081], ["O", "2c", 0.25, 0.25, 0.7175], ["N", "2a", 0.75, 0.25, 0], ["N", "2c", 0.25, 0.25, 0.2851]], "relaxed_in": "r²SCAN+rVV10", "starting_structure": "a calculated one from the Open Quantum Materials Database"}, "ground_state": {"method": "r²SCAN+rVV10", "program": "our DFT code", "energy_above_hull_meV_per_atom": 50, "magnetic_order": "none"}, "notes_on_the_results": {"notes": ["The remaining notes are on the crystal's structure and ground state.", "Another structure of this formula, a measured one (COD 1566508) in space group P-42_1m, made of separate CH₄ON₂ molecules, lies 48 meV per atom below the crystal."]}, "run_times": {"this_property": ["Our DFT code, r²SCAN+rVV10 single point with Bader charges (16 atoms, 288 k-points): 20 s on 4 vCPUs (Intel Xeon)."]}}